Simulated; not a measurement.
{"formula": "NaAg2InBr6", "space_group": "R3", "property": "effective masses", "method": {"name": "r²SCAN+rVV10 without spin–orbit coupling or phonons, as the bare bands' conductivity masses, averaged over each edge's carriers at 300 K", "program": "The DFT code and BoltzTraP2 26.3.1", "known_error": "In our tests against HSE06 with spin–orbit coupling, r²SCAN's mean masses were 8% off for the electrons of 12 semiconductors and 13% off for the holes of nine, which were mostly too light."}, "notes": ["A carrier's mass is the harmonic mean over directions.", "The distance to the next band is the least at one k-point, among the states within 0.1 eV of the edge.", "Spin–orbit coupling on its heavy atoms can change the masses markedly.", "Spin–orbit coupling splits a degenerate valence top, and can make the holes' density-of-states mass lighter.", "The remaining notes are on the crystal's structure and ground state.", "r²SCAN+rVV10 puts Cu's and Ag's filled d levels too high, so such a compound's gap is typically 1 to 2 eV too narrow, and can close."], "structure": {"cell": {"a": 7.07, "c": 19.171}, "sites": [["Na", "3a", 0, 0, 0], ["Ag", "3a", 0, 0, 0.1901], ["Ag", "3a", 0, 0, 0.7029], ["In", "3a", 0, 0, 0.5082], ["Br", "9b", 0.0255, 0.3409, 0.0971], ["Br", "9b", 0.0328, 0.6724, 0.2601]], "relaxed_in": "r²SCAN+rVV10", "starting_structure": "a calculated one from the Alexandria database"}, "values": {"electron_mass_mₑ": 0.36, "electron_masses_by_direction_mₑ": {"in the ab plane": 0.35, "along c": 0.38}, "electron_density_of_states_mass_mₑ": 0.34, "effective_density_of_conduction_states_at_300_K_per_cm3": 5.1e+18, "conduction_bottom_at": "Γ", "distance_to_the_next_conduction_band_eV": 1.85, "hole_mass_mₑ": 2.3, "hole_masses_by_direction_mₑ": {"in the ab plane": 2.5, "along c": 1.9}, "hole_density_of_states_mass_mₑ": 7.0, "effective_density_of_valence_states_at_300_K_per_cm3": 4.7e+20, "valence_top_at": "Γ", "distance_to_the_next_valence_band_eV": 0.0}, "ground_state": {"method": "r²SCAN+rVV10", "program": "dft", "energy_above_hull_meV_per_atom": 26, "magnetic_order": "none"}, "notes_on_the_results": {"notes": ["Two bands meet at the valence top, to within 5 meV."]}, "run_times": {"this_property": ["r²SCAN+rVV10 single point with band energies, 3 runs (10 atoms, 50 k-points): from 10 s (bands at 1 k-point) to 22 s (bands at 40 k-points) on 4 vCPUs (Intel Xeon), summing to 49 s.", "r²SCAN+rVV10 single point with band energies, 4 runs (10 atoms, 50 k-points): from 15 s (bands at 267 k-points) to 38 s (bands at 320 k-points) on 16 vCPUs (Intel Xeon), summing to 98 s.", "BoltzTraP2, band interpolation and Boltzmann transport (10 atoms, 3 bands, 578 irreducible k-points): 20 s on 4 vCPUs (Intel Xeon).", "Together these used 31 vCPU-minutes."]}}